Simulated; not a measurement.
{"formula": "Y2AgAuO4", "space_group": "P-6m2", "property": "infrared spectrum", "method": {"name": "r²SCAN, from the harmonic vibrations at Γ and the Born charges", "program": "dft", "known_error": "In our tests of r²SCAN on 200 measured infrared and Raman lines of 41 crystals, half of the frequencies were within 1.6% and nine in ten within 7%, soft ones worst, but no intensity was compared with a measurement."}, "notes": ["By symmetry, the optical modes are 3A1′ + 3E″, seen in Raman spectra alone; 4A2″, seen in infrared spectra alone; and 4E′, seen in both Raman and infrared spectra.", "Only a few kinds of bond are examined in naming a mode's motion, so it may also stretch others.", "The lines are at their harmonic, transverse frequencies. Stability away from Γ wasn't calculated. Intensities are areas, averaged over directions and for a mole of the formula as it's written. A relative one has the largest as 100, and is null where symmetry forbids the line. Brackets give the direction of the field that is absorbed. Only the main shares of the kinetic energy are given.", "The values leave out spin–orbit coupling.", "The remaining notes are on the crystal's structure and ground state.", "r²SCAN puts Cu's and Ag's filled d levels too high, so such a compound's gap is typically 0.8 to 1.5 eV too narrow, and can close.", "With spin–orbit coupling a gap in r²SCAN is usually too narrow, so it needn't be nearer the real one than the gap without."], "structure": {"cell": {"a": 3.529, "c": 12.233}, "sites": [["Ag", "1a", 0, 0, 0], ["Y", "2h", "1/3", "2/3", 0.2528], ["Au", "1f", "2/3", "1/3", 0.5], ["O", "2g", 0, 0, 0.1682], ["O", "2i", "2/3", "1/3", 0.3348]], "relaxed_in": "r²SCAN", "starting_structure": "a calculated one from the Open Quantum Materials Database"}, "values": {"infrared_active_lines": 8, "strongest_line_cm-1": 325, "its_intensity_km_per_mol": 2815, "total_intensity_km_per_mol": 5022, "highest_polar_longitudinal_frequency_cm-1": 680, "lines": [{"frequency_cm-1": 28, "symmetry": "E″", "relative_intensity": null, "raman_active": true, "kinetic_energy": "Y 74%, O 26%"}, {"frequency_cm-1": 67, "symmetry": "E′ (⊥ c)", "relative_intensity": 0, "raman_active": true, "kinetic_energy": "Ag 59%, Au 40%"}, {"frequency_cm-1": 93, "symmetry": "E′ (⊥ c)", "relative_intensity": 2, "raman_active": true, "kinetic_energy": "Y 49%, Au 23%, Ag 21%"}, {"frequency_cm-1": 142, "symmetry": "A2″ (∥ c)", "relative_intensity": 0, "raman_active": false, "kinetic_energy": "Au 50%, Ag 38%"}, {"frequency_cm-1": 179, "symmetry": "A1′", "relative_intensity": null, "raman_active": true, "kinetic_energy": "Y 93%"}, {"frequency_cm-1": 215, "symmetry": "A2″ (∥ c)", "relative_intensity": 6, "raman_active": false, "kinetic_energy": "Y 60%, Ag 32%"}, {"frequency_cm-1": 302, "symmetry": "E″", "relative_intensity": null, "raman_active": true, "kinetic_energy": "O 75%, Y 25%"}, {"frequency_cm-1": 325, "symmetry": "E′ (⊥ c)", "relative_intensity": 100, "raman_active": true, "kinetic_energy": "O 81%, Y 18%"}, {"frequency_cm-1": 374, "symmetry": "E″", "relative_intensity": null, "raman_active": true, "kinetic_energy": "O 100%"}, {"frequency_cm-1": 396, "symmetry": "E′ (⊥ c)", "relative_intensity": 3, "raman_active": true, "kinetic_energy": "O 99%"}, {"frequency_cm-1": 519, "symmetry": "A2″ (∥ c)", "relative_intensity": 66, "raman_active": false, "kinetic_energy": "O 87%", "motion": "stretches Ag–O"}, {"frequency_cm-1": 606, "symmetry": "A1′", "relative_intensity": null, "raman_active": true, "kinetic_energy": "O 95%", "motion": "stretches Ag–O"}, {"frequency_cm-1": 656, "symmetry": "A1′", "relative_intensity": null, "raman_active": true, "kinetic_energy": "O 98%", "motion": "stretches Au–O"}, {"frequency_cm-1": 668, "symmetry": "A2″ (∥ c)", "relative_intensity": 1, "raman_active": false, "kinetic_energy": "O 93%", "motion": "stretches Au–O and Ag–O"}]}, "ground_state": {"method": "r²SCAN", "program": "dft", "energy_above_hull_meV_per_atom": 51, "magnetic_order": "none"}, "notes_on_the_results": {"notes": ["The Born charges, as means over directions and each element's atoms, are 0.77 for Ag, 3.99 for Y, 0.44 for Au and −2.30 for O. A line's dipole needn't follow from the mean Born charges, since their principal values run from 0.25 to 1.80 for Ag and from −0.26 to 1.83 for Au."]}, "run_times": {"this_property": ["r²SCAN DFPT Γ-point phonons, permittivity and Born charges with their ground state (8 atoms, 98 k-points, further k-points of its own for the field's response): 72 s on 4 vCPUs (Intel Xeon)."]}}